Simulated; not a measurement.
{"fragment": "Rh(acac)(CO)2", "formula": "RhC7H7O4", "covered_by": "Al*, 18 in the cell, or 11.4 a nm²", "abbreviations": {"acac": "acetylacetonate, C5H7O2"}, "face": "Rh(111)", "about": "Part of a network of reactions for the thermal atomic layer deposition of Rh on itself. The slab was cut from the crystal at rev-vdW-DF2's lattice (a = 3.811 Å), and is 6.6 Å thick, with its lowest 50% of atoms held. In rev-vdW-DF2's tests of this slab with Cl, CO and an adatom, a finer k-mesh than the energies' moved an energy of adsorption by up to 0.01 eV (0.6%), a wider cell (where the site was the same) by 0.04 eV (2.1%), and more held layers by 0.06 eV (3.0%), where the percentages are of those energies' mean size. The clean slab has no moment in rev-vdW-DF2, but r²SCAN+rVV10 has a magnetic state that is 3 meV an atom lower, which isn't used.", "method": "Plane-wave PAW DFT in our DFT code. rev-vdW-DF2 made the structures and vibrations, from starts that learned potentials proposed, and r²SCAN+rVV10, optB88-vdW and RPBE are single points on those structures. optB88-vdW is close kin to rev-vdW-DF2, so their agreement shows little. RPBE has no dispersion, so it binds large fragments too weakly, to the slab and to each other. A star marks what is adsorbed. Energies are electronic, with no zero-point energy unless they say so. PET-MAD ran with D3 dispersion. The slab is Rh100, with its lowest 50 atoms held, in a cell of 1.57 nm² by 27.5 Å, with a dipole correction. Its k-mesh is 2×2 shifted for structures and 3×3 for energies, which are extrapolated from a Gaussian smearing of 0.2 eV. Each energy had a search for lower electronic states. rev-vdW-DF2's also tested for a magnet, and the other methods have spin only where it found one. In a bond or a structure the slab's atoms are marked (s) and the layer's (l), and z is from the slab's highest atom under the layer alone. Atoms count as bonded within 1.22 times the sum of their covalent radii plus 0.1 Å, and hollows of different stacking aren't told apart. Wavenumbers are with the slab held still, so by the reduced mass the stretch of a bond to one of its atoms is too low, by up to about half where that atom is much the lighter. The layer is held still too, so the stretch of a heavy atom's bond to one of its light atoms can be several times too low. The layer serves as the surface. Its atoms stay near their places in the lowest arrangement found in which all touch the slab, and none of the slab's moves by over about 1.8 Å. Each energy is taken against that layer alone. Whatever the equation names is added to the whole layer. Whether such a layer would form, or last at a process's temperature, isn't tested here.", "the_layer_alone_in_rev-vdW-DF2": {"copies_by_their_bonds": {"Al to 3 Rh": 18}, "contacts_of_bonding_length_between_copies": {"Al–Al": 33}}, "known_errors": ["Against 9 binding energies of H, O and small molecules on Ru, Rh and Ir, derived from measurements, the mean absolute error was 0.33 eV (29% of the mean size) in rev-vdW-DF2, 0.49 (43%) in r²SCAN+rVV10, 0.33 (29%) in optB88-vdW and 0.29 (25%) in RPBE. In rev-vdW-DF2, all of them were too strong. RPBE's error is mostly that of NH₃ and two alkanes, which it binds too weakly or not at all. In rev-vdW-DF2, 7 differences between them of over 0.2 eV (0.61 on average) were 25% off, and 100% had the right sign. So rev-vdW-DF2 missed our pass mark (0.2 eV and 25%, with differences under 50% off and 85% right in sign). Trends between faces are barely tested. No measured case had a halogen, a precursor or a large ligand, or was on Mo or a compound.", "In all 26 whole reactions that were checked against tabulated enthalpies (of metal halides, carbonyls and RuO₄), all four methods put the way from the gaseous precursor to the film too far uphill, by a mean 1.6 to 1.9 eV a molecule (47% to 57% of the mean size). Their spread doesn't show this error, and how it's shared among the steps is unknown.", "That check is of clean faces. Among spectators only two values were checked, water's binding among O on Ru and CO's barrier to burning among O on Rh (with 0.44 of a layer, against the measured 0.5), and the mean absolute error was 0.18 eV (20% of the mean size) in rev-vdW-DF2, 0.33 (37%) in r²SCAN+rVV10, 0.18 (21%) in optB88-vdW and 0.27 (30%) in RPBE. These are too few for a pass.", "A lower arrangement may exist. A fragment that is no step's reactant has seldom had such a start.", "Of 161 random states and tops on covered faces, a search twice as long from another seed found one lower by over 0.1 eV for 29 (18%), by 1.12 eV at most, and only a higher one for 25. It found one for 1 of the 2 that had none.", "In 14 random cases with no spin in the narrower cells, VASP's r²SCAN+rVV10 gave the saddles' heights over their two ends within 0.008 eV of this program's on average (1.0% of their mean size), and 0.04 eV at worst."], "search": "The learned potential PET-MAD relaxed 112 starts, and then 96 changes to the lowest. The starts brought the free molecule down onto the layer, and as that could bond its centre to the surface, 72 more were docked. Another learned potential relaxed the lowest again, with more starts. DFT relaxed 5 of the proposed structures.", "reaction": "Rh(acac)(CO)2(g) → Rh(acac)(CO)2*", "its_energy_eV": {"covered": {"rev-vdW-DF2": -4.15, "r²SCAN+rVV10": -4.65, "optB88-vdW": -4.35, "RPBE": -2.33, "range": "2.32 eV, 60% of their mean size (0.50 eV without RPBE)", "signs": "agree"}, "clean": {"rev-vdW-DF2": -3.27, "r²SCAN+rVV10": -3.95, "optB88-vdW": -3.27, "RPBE": -0.67}}, "rise_from_the_clean_face_eV": {"rev-vdW-DF2": -0.88, "r²SCAN+rVV10": -0.7, "optB88-vdW": -1.08, "RPBE": -1.66, "range": "0.96 eV, 89% of their mean size (0.38 eV without RPBE)", "signs": "agree"}, "in_rev-vdW-DF2": {"bonded": "Rh to 4 Al; C to 1 Al; O to 1 Al; O to 2 Al", "bonded_on_the_clean_face": "Rh to 3 Rh; C to 1 Rh (×4); O to 1 Rh", "bonds_to_the_slab_Å": {"Rh1–Al(l)": [2.46, 2.62, 2.71, 2.81], "C6–Al(l)": [2.13], "O7–Al(l)": [1.77], "O15–Al(l)": [1.83, 2.0]}, "own_bonds_Å": {"C2–C6": 1.53, "C6–O7": 1.48, "C6–C8": 1.49, "C8–C10": 1.34, "C10–C11": 1.49, "C10–O15": 1.4, "Rh1–C16": 1.92, "C16–O17": 1.16, "Rh1–C18": 1.9, "C18–O19": 1.16}, "bader_charge_e": -3.62, "bader_charges_e": {"Rh1": -0.8, "C2": 0.01, "C6": -0.14, "O7": -1.25, "C8": -0.01, "C10": 0.38, "C11": 0.03, "O15": -1.47, "C16": 0.91, "O17": -1.12, "C18": 0.9, "O19": -1.13}, "work_function_eV": {"the_layer_alone": 4.57, "with_it": 4.43}, "structure_Å": "Rh1 0.00 0.00 3.63; C2 -2.34 3.93 4.63; H3 -1.85 4.74 4.05; H4 -3.36 4.26 4.87; H5 -1.77 3.83 5.57; C6 -2.33 2.61 3.88; O7 -0.90 2.30 3.64; C8 -2.93 1.56 4.76; H9 -2.48 1.39 5.75; C10 -4.05 0.91 4.42; C11 -4.80 -0.10 5.22; H12 -5.84 0.22 5.36; H13 -4.32 -0.25 6.19; H14 -4.83 -1.07 4.69; O15 -4.59 1.18 3.15; C16 1.55 0.11 4.76; O17 2.46 0.06 5.47; C18 -1.18 -1.15 4.58; O19 -1.81 -1.92 5.18; Al(l) 1.93 0.77 1.90; Al(l) -0.52 2.16 1.91; Al(l) 0.63 -1.63 1.91; Al(l) -1.88 -0.40 1.84; Al(l) -3.44 2.41 2.07; Al(l) -4.97 0.01 1.80"}, "notes": ["Rh(acac)(CO)2* is bound differently on the clean face (Rh to 3 Rh; C to 1 Rh (×4); O to 1 Rh), so the two faces' values are of unlike states."], "doubts": ["Some of these results are doubtful; see the notes after them."], "notes_on_the_results": {"doubts": ["Rh(acac)(CO)2* moves an atom of the slab or the layer by 1.09 Å, so it doesn't simply lie on the face as that was cut.", "Rh(acac)(CO)2* is 0.17 eV higher in rev-vdW-DF2 in the lowest pose found with no bond past the usual limit.", "On PET-MAD 33 of 112 starts of Rh(acac)(CO)2* broke up, so it may split as it lands. Its state is only the lowest that stayed whole."]}, "run_times": ["a search for a fragment's layers with the learned potential PET-MAD (131 atoms): 1,475 s on 16 vCPUs (Intel Xeon).", "anneals by molecular dynamics, and relaxations with a learned potential, and not DFT (118 atoms): 59 s on one shared H100.", "relaxations with a learned potential, and not DFT, 2 runs (118 to 137 atoms): 1 to 44 s each on one shared H100.", "rev-vdW-DF2 relaxation of a slab in our DFT code, 10 runs (118 to 137 atoms): 87 to 1,951 s each on 16 vCPUs (AMD EPYC, Intel Xeon).", "rev-vdW-DF2 single point on a slab in our DFT code, with a search for lower electronic states, 4 runs (118 to 137 atoms): 148 to 2,865 s each on 16 vCPUs (Intel Xeon).", "a search for a fragment's poses with the learned potential PET-MAD (137 atoms): 3,530 s on 16 vCPUs (Intel Xeon).", "r²SCAN+rVV10 single point on a slab in our DFT code, with a search for lower electronic states, 2 runs (118 to 137 atoms): 591 to 689 s each on 16 vCPUs (Intel Xeon).", "optB88-vdW single point on a slab in our DFT code, with a search for lower electronic states, 2 runs (118 to 137 atoms): 115 to 241 s each on 16 vCPUs (AMD EPYC, Intel Xeon).", "RPBE single point on a slab in our DFT code, with a search for lower electronic states, 2 runs (118 to 137 atoms): 119 to 132 s each on 16 vCPUs (AMD EPYC, Intel Xeon).", "rev-vdW-DF2 force constants of an adsorbate by finite differences in our DFT code, 4 runs (137 atoms): 1,126 to 2,244 s each on 16 vCPUs (AMD EPYC, Intel Xeon)."]}